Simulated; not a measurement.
{"formula": "Li2B4O7", "space_group": "I4_1cd", "property": "relaxed structure and ground state", "method": {"name": "PBE", "program": "VASP 6.6.1", "in_general": "The crystal is relaxed with density functional theory in VASP, a plane-wave PAW code, using PBE, a GGA functional, with spin. DFT starts from a learned potential's guess (PET-MAD or PET-OMat) where that lies near the starting structure, and from the starting structure too where the guess goes far. A few collinear magnetic orders are tried wherever a moment survives, and the relaxation keeps the starting symmetry unless such an order lowers it. All this is at 0 K, for perfectly ordered crystals, without zero-point energy, spin–orbit coupling, a Hubbard U or long-range dispersion forces. VASP gives the energies, forces and stresses, and our own optimiser moves the atoms and the cell, with the stress corrected for the finite cutoff."}, "structure": {"cell": {"a": 9.561, "c": 10.897}, "sites": [["Li", "16b", 0.1687, 0.1828, 0], ["B", "16b", 0.0463, 0.1137, 0.751], ["B", "16b", 0.0779, 0.3309, 0.618], ["O", "8a", 0, 0, 0.1751], ["O", "16b", 0.0642, 0.3464, 0.0972], ["O", "16b", 0.076, 0.1742, 0.3206], ["O", "16b", 0.1264, 0.2219, 0.6867]], "relaxed_in": "PBE", "starting_structure": "a measured one from the Crystallography Open Database", "before_relaxation": {"space_group": "I4_1cd", "cell": {"a": 9.479, "c": 10.29}, "sites": [["Li", "16b", 0.1497, 0.1651, 0], ["B", "16b", 0.0537, 0.1125, 0.7316], ["B", "16b", 0.0861, 0.3319, 0.5999], ["O", "8a", 0, 0, 0.1492], ["O", "16b", 0.0568, 0.3438, 0.0803], ["O", "16b", 0.0671, 0.1776, 0.3054], ["O", "16b", 0.1372, 0.2183, 0.6645]]}}, "values": {"volume_Å3_per_atom": 9.58, "density_g_per_cm3": 2.26, "formation_energy_eV_per_atom": -2.421, "band_gap_eV": 5.65, "least_direct_gap_eV": 5.69, "magnetic_order": "none"}, "measured": ["Measured at an unlisted temperature: a = 9.479 Å and c = 10.290 Å (Muradyan et al., Kristallografiya 34, 1400, 1989; COD 1511473). The relaxed volume is 7.7% larger. In the measured cell, the relaxed fractional coordinates put every atom within 0.30 Å of its measured place."], "notes_on_the_results": {"notes": ["Relaxed Li₂B₄O₇: space group I4_1cd, 52 atoms in the primitive cell, 9.58 Å³ per atom, 2.26 g/cm³", "Neighbours: Li has 4 O (1 at 1.97, 2 at 2.02 and 1 at 2.14 Å) [LiO₄, with angles of 68 to 142°]. B1 has 4 O at 1.44 to 1.54 Å. B2 has 3 O (1 at 1.36, 1 at 1.38 and 1 at 1.39 Å). O1 has 2 B at 1.44 Å (110° apart). O2 has 2 B at 1.39 and 1.54 Å (119° apart) and 2 Li at 2.02 and 2.14 Å. O3 and O4 have 2 B at 1.36 to 1.51 Å (116 to 129° apart) and 1 Li at 1.97 to 2.02 Å. The shortest Li–Li distance is 3.08 Å.", "Formation energy: −2.421 eV per atom, from bcc Li (space group Im-3m), α-rhombohedral B (space group R-3m) and O₂ molecules.", "Magnetism: no moments survive from a start with parallel spins.", "Band gap (PBE): 5.65 eV, indirect, from the zone-boundary point k = (0, 0, 1) to Γ. The least direct gap is 5.69 eV, at Γ. Here k is in the reciprocal axes of the conventional cell."]}, "run_times": {"this_calculation": ["The learned potential PET-MAD, first guess at the structure, which DFT may not use (52 atoms): 11 s on 4 vCPUs (Intel Xeon).", "VASP, PBE single point, 2 runs (52 atoms): 58 s (16 k-points, spin-polarised, light settings) and 2.9 min (75 k-points) on 32 vCPUs (AMD EPYC).", "The learned potential PET-OMat, finite-difference Hessian to precondition DFT's relaxation (52 atoms): 18 s on 4 vCPUs (AMD EPYC).", "VASP, PBE relaxation (52 atoms, 16 k-points, 6 steps): 3.9 min on 32 vCPUs (AMD EPYC).", "VASP, PBE single point with band energies (52 atoms, 3×3×3 k-mesh, bands at 49 k-points): 6.4 min on 32 vCPUs (AMD EPYC).", "Together these used 7.6 vCPU-hours."]}}